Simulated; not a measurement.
{"formula": "Y5Ni2Zn", "space_group": "I4/mcm", "property": "magnetic ground state among collinear orders", "method": {"name": "r²SCAN", "program": "dft", "known_error": "On metals with no moment on V to Ni or in an f shell in our tests, it told rightly whether a magnet has a net moment or is an antiferromagnet in 4 of 7, gave moments to 7 of 18 that have no magnetic order, and made weak magnets' moments several times too large. Its competing phases and elements may have used any of our builds. Put on one zero, their energies agreed within 0.13 meV per atom in nine of ten, but about one magnetic run in fifty ended in another state."}, "caution": "Some of these results are doubtful; see the notes after them.", "values": {"magnetic_order": "ferromagnetic", "kind_of_order_is_decided_in_this_method": false, "net_moment_μB_per_formula_unit": 0.32, "magnetisation_T": 0.02, "spin_polarisation_at_fermi_level_percent": -6, "list_of_orders": [{"order": "parallel spins", "energy_meV_per_magnetic_atom": 0}, {"order": "no moments", "energy_meV_per_magnetic_atom": 1.4}]}, "structure": {"cell": {"a": 7.652, "c": 12.96}, "sites": [["Y", "4c", 0, 0, 0], ["Y", "16l", 0.1615, 0.6615, 0.1382], ["Ni", "8h", 0.3749, 0.8749, 0], ["Zn", "4a", 0, 0, 0.25]], "relaxed_in": "r²SCAN", "starting_structure": "a calculated one from the Alexandria database"}, "ground_state": {"method": "r²SCAN", "program": "dft", "energy_above_hull_meV_per_atom": 26}, "notes_on_the_results": {"notes": ["By their coarse meshes of k-points, the list's energies can be several meV off.", "The polarisation is averaged over about 0.1 eV, and is negative since it favours the minority spin.", "The magnetic order is undecided, since the lowest states are too close to rank with confidence. One of them has no moments, and the values are for another. The moment lies between the atoms. DFT often gives a metal weak moments that the real one lacks, so this one's may not be real.", "This is the lowest state found from eight collinear starts. The list's distances and energies, per Y or Ni or Zn atom, are from rougher runs with fewer k-points, on the structure relaxed from parallel spins. With the full k-points, and relaxed only where that promised a gain, the best other state lies 1.2 meV per Y or Ni or Zn atom higher."]}}